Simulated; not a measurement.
{"guest": "Mo", "face": "tetragonal MoSi₂(110)", "about": "Mo in place of Si, from the face inwards. That bears on whether it gathers at the face of a growing film of MoSi2, or is buried in it. The face was cut from the crystal with a = 3.22, c = 7.87 Å, with Mo and Si outermost.", "method": "Plane-wave PAW DFT in VASP 6.6.1, with its usual datasets at 450 eV. rev-vdW-DF2 made the structures, from the proposals of the learned potential PET-MAD. RPBE, BEEF-vdW and r²SCAN+rVV10 are single points on those, with all lengths scaled to each one's own lattice. The face is an ideal one, in a small cell with no other defect, and energies are electronic unless they say otherwise. The slab is Mo18Si36, 11.4 Å thick with its lowest 18 atoms held, in a cell of 0.54 nm² by 24.9 Å. Its k-mesh is 3×3 for structures and 5×5 for energies, which are extrapolated from a Gaussian smearing of 0.2 eV, and have a dipole correction. The slab's runs have no spin, and each state was tested for a magnet from one start in rev-vdW-DF2. Against rev-vdW-DF2's, lengths are +0.5% in RPBE, +0.0% in BEEF-vdW, -0.5% in r²SCAN+rVV10. The guest is counted from solid Mo, and the atom that it replaces from solid Si, which needn't be in equilibrium with this compound.", "search": "One Si atom was replaced in each of 3 of its planes. At each site, PET-MAD relaxed 32 starts up to 1.5 Å off the site, and DFT the lowest one or two that stayed within 2.4 Å of it and left the other atoms on theirs. Any structure in which whole planes of the film had slid was set aside, even if lower, since these values are for the unfaulted film. The guest may be lower between the atoms, on top of the face, or where a neighbour has filled the site, none of which is sought here, and nor is any barrier.", "known_errors": ["Our check against measurements, mostly quoted ones, had only lone atoms in pure metals, with no halogen and only two on a lattice site. It added the interstitials' zero-point energies. For the deepest H's energy against the enthalpy of solution in the bulk, in 14 cases (H), rev-vdW-DF2 was off by a mean 0.11 eV (24% of their mean size), and by 21% in the changes between them, which met our mark. The first figure is 42% in RPBE, 52% in BEEF-vdW and 23% in r²SCAN+rVV10. For the face's state against the deepest, beside the enthalpy of segregation, in 15 cases (C, S, Si and H), rev-vdW-DF2 was off by a mean 0.29 eV (23% of their mean size), and by 56% in the changes between them, which missed our mark. The first figure is 25% in RPBE, 25% in BEEF-vdW and 30% in r²SCAN+rVV10. Those on a lattice site were off by 0.70 eV (50%) and 0.75 eV (79%), against measurements that we had marked beforehand as weak.", "In random samples, the differences between a case's states and tops moved by a mean 0.01 eV (1% of their mean size) and at most 0.10 eV, in 174 cases, with two more k-points each way in rev-vdW-DF2. Lone atoms' formation energies then moved by a mean 0.01 eV (1% of their mean size) and at most 0.14 eV, in 171 cases. The Bader charges' grid wasn't tested.", "Our DFT code, a second code with its own datasets, differed on the energies between states and tops by a mean 0.02 eV (1% of their mean size) and at most 0.14 eV, in 122 cases, and in r²SCAN+rVV10 by a mean 0.02 eV (1% of their mean size) and at most 0.15 eV, in 122 cases. It didn't repeat the formation energies.", "On lattice sites, a larger slab moved those differences in rev-vdW-DF2 by a mean 0.11 eV (13% of their mean size) and at most 0.53 eV, in 18 cases, and the formation energies by a mean 0.09 eV (5% of their mean size) and at most 0.59 eV, in 20 cases.", "Between the atoms, a larger slab moved those differences in rev-vdW-DF2 by a mean 0.08 eV (4% of their mean size) and at most 0.37 eV, in 9 cases, and the formation energies by a mean 0.05 eV (4% of their mean size) and at most 0.20 eV, in 9 cases.", "With three times the starts, on the same potential, 1 of 119 states and 1 of 15 tops were new or over 0.05 eV lower."], "sites": [{"site_under_the_outermost_atoms_Å": 0.0, "the_guest_lies": "in the site", "formation_energy_eV": {"rev-vdW-DF2": 0.64, "RPBE": 0.59, "BEEF-vdW": 0.62, "r²SCAN+rVV10": 0.75, "range": "0.16 eV, 25% of their mean size", "signs": "agree"}, "energy_over_that_at_4.5_Å_eV": {"rev-vdW-DF2": -2.35, "RPBE": -2.4, "BEEF-vdW": -2.46, "r²SCAN+rVV10": -2.56, "range": "0.21 eV, 9% of their mean size", "signs": "agree"}, "in_rev-vdW-DF2": {"move_off_the_site_Å": 0.18, "height_over_the_clean_face's_outermost_atoms_Å": 0.18, "nearest_neighbours_Å": {"Si": [2.58, 2.64, 2.64, 2.75], "Mo": [2.63, 2.63, 2.66, 2.75]}, "bader_charge_e": 0.28, "largest_move_of_a_film_atom_Å": 0.11, "it_and_its_neighbours_Å": "Mo 0.00 0.00 0.18; Si 1.29 -2.23 0.11; Mo 2.61 0.02 -0.12; Mo -1.33 -2.25 -0.12; Si 1.28 2.30 0.09; Si -2.63 0.04 0.09; Mo -1.32 2.29 -0.10; Mo 0.64 -1.11 -2.25; Si -0.66 1.15 -2.23"}}, {"site_under_the_outermost_atoms_Å": 2.3, "the_guest_lies": "in the site", "formation_energy_eV": {"rev-vdW-DF2": 2.18, "RPBE": 2.18, "BEEF-vdW": 2.25, "r²SCAN+rVV10": 2.49, "range": "0.31 eV, 14% of their mean size", "signs": "agree"}, "energy_over_that_at_4.5_Å_eV": {"rev-vdW-DF2": -0.82, "RPBE": -0.82, "BEEF-vdW": -0.83, "r²SCAN+rVV10": -0.82, "range": "0.01 eV, 1% of their mean size", "signs": "agree"}, "in_rev-vdW-DF2": {"move_off_the_site_Å": 0.29, "height_over_the_clean_face's_outermost_atoms_Å": -1.97, "nearest_neighbours_Å": {"Mo": [2.4, 2.64, 2.68, 2.68, 2.9], "Si": [2.65, 2.65, 2.65, 2.67, 2.85]}, "bader_charge_e": 0.32, "largest_move_of_a_film_atom_Å": 0.32, "it_and_its_neighbours_Å": "Mo 0.00 0.00 -1.97; Mo 0.68 -1.18 0.00; Mo -1.31 2.27 -2.28; Si 1.31 -2.28 -2.27; Si 1.33 2.27 -2.28; Si -2.63 -0.02 -2.28; Si -0.70 1.21 0.31; Mo 2.66 -0.04 -2.32; Mo -1.30 -2.32 -2.32; Si -0.64 1.11 -4.51; Mo 0.67 -1.16 -4.55"}}, {"site_under_the_outermost_atoms_Å": 4.5, "the_guest_lies": "in the site", "formation_energy_eV": {"rev-vdW-DF2": 3.0, "RPBE": 2.99, "BEEF-vdW": 3.07, "r²SCAN+rVV10": 3.31, "range": "0.32 eV, 10% of their mean size", "signs": "agree"}, "in_rev-vdW-DF2": {"move_off_the_site_Å": 0.32, "height_over_the_clean_face's_outermost_atoms_Å": -4.23, "nearest_neighbours_Å": {"Mo": [2.49, 2.63, 2.67, 2.67, 2.9], "Si": [2.53, 2.65, 2.65, 2.66, 2.86, 3.02, 3.02]}, "bader_charge_e": 0.31, "largest_move_of_a_film_atom_Å": 0.18, "it_and_its_neighbours_Å": "Mo 0.00 0.00 -4.23; Mo 0.71 -1.24 -2.19; Si -0.67 1.17 -2.08; Mo -1.30 2.26 -4.55; Si -2.63 -0.01 -4.58; Si 1.32 2.27 -4.58; Si 1.32 -2.29 -4.54; Mo -1.31 -2.31 -4.56; Mo 2.65 -0.02 -4.56; Si -0.64 1.11 -6.78; Mo 0.66 -1.15 -6.81; Si -1.94 -1.18 -2.25; Si 2.00 1.09 -2.25"}}], "run_times": ["rev-vdW-DF2 single points on a crystal at several volumes in VASP, 3 runs (1 to 3 atoms): 353 to 444 s each on 16 vCPUs (AMD EPYC).", "RPBE single points on a crystal at several volumes in VASP, 3 runs (1 to 3 atoms): 23 to 72 s each on 16 vCPUs (AMD EPYC).", "BEEF-vdW single points on a crystal at several volumes in VASP, 3 runs (1 to 3 atoms): 395 to 454 s each on 16 vCPUs (AMD EPYC).", "r²SCAN+rVV10 single points on a crystal at several volumes in VASP, 3 runs (1 to 3 atoms): 94 to 568 s each on 16 vCPUs (AMD EPYC).", "a search with the learned potential PET-MAD, 4 runs (54 atoms): 34 to 56 s each on 16 vCPUs (AMD EPYC, Intel Xeon).", "rev-vdW-DF2 relaxation of a slab in VASP, with the learned potential PET-MAD choosing the steps, 5 runs (54 atoms): 353 to 813 s each on 16 vCPUs (AMD EPYC, Intel Xeon).", "rev-vdW-DF2 single point on a slab in VASP, with Bader's charges by critic2, 4 runs (54 atoms): 416 to 740 s each on 16 vCPUs (AMD EPYC, Intel Xeon).", "RPBE, BEEF-vdW and r²SCAN+rVV10 single points on a slab in VASP, 4 runs (54 atoms): 2,159 to 2,770 s each on 16 vCPUs (AMD EPYC, Intel Xeon).", "rev-vdW-DF2 test for spin in VASP, 4 runs (54 atoms): 1,003 to 7,193 s each on 16 vCPUs (AMD EPYC)."]}